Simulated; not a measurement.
{"formula": "Ba4Bi2S", "space_group": "I4/mmm", "property": "refractive index and optical absorption", "method": {"name": "r²SCAN+rVV10 by independent particles, moved to HSE06's gap, without excitons, local fields, phonons or spin–orbit coupling", "program": "dft", "known_error": "In our test on PbTe, whose gap spin–orbit coupling nearly closes, this method falsely made it a solar cell of 28% efficiency."}, "notes": ["If p, d or f levels of Bi form a band edge, spin–orbit coupling mixes them, which can brighten a weak or forbidden transition, though not one that parity forbids, and can shrink the spread between polarisations.", "The onsets share the error of HSE06's gap. In our tests on 56 compounds of Tl, Pb or Bi, HSE06 without spin–orbit coupling missed the measured gap by 0.5 eV on average, and was usually too wide.", "The remaining notes are on the crystal's structure and ground state.", "The ground state's two gaps alone don't show whether spin–orbit coupling has inverted the bands.", "Without spin–orbit coupling, the gap in r²SCAN+rVV10 of a compound of Pb, Bi or Po can be far wider than the real one, as it is in PbTe and Bi₂Te₃.", "With spin–orbit coupling a gap in r²SCAN+rVV10 is usually too narrow, unless the bands are inverted, so it needn't be nearer the real one than the gap without."], "caution": "Some of these results are doubtful; see the notes after them.", "values": {"refractive_index_at_long_wavelengths": 3.08, "electronic_permittivity": 9.48, "refractive_index_at_589_nm": 3.29, "refractive_index_at_589_nm_by_polarisation": {"across c": 3.22, "along c": 3.48}, "birefringence_at_long_wavelengths": 0.181, "birefringence_at_589_nm": 0.258, "abbe_number": null, "onset_of_direct_absorption_at_1_per_μm_eV": 1.17, "onset_above_band_gap_eV": 0.16, "onset_of_direct_absorption_at_10_per_μm_eV": 1.44, "direct_absorption_at_589_nm_per_μm": 31, "efficiency_of_an_ideal_solar_cell_0.5_μm_thick_by_direct_absorption_percent": 27.9}, "structure": {"cell": {"a": 5.806, "c": 18.372}, "sites": [["Ba", "4c", 0, 0.5, 0], ["Ba", "4e", 0, 0, 0.1773], ["Bi", "4e", 0, 0, 0.3672], ["S", "2a", 0, 0, 0]], "relaxed_in": "r²SCAN+rVV10", "starting_structure": "a calculated one from the Open Quantum Materials Database"}, "ground_state": {"method": "r²SCAN+rVV10", "program": "dft", "energy_above_hull_meV_per_atom": 96, "magnetic_order": "none"}, "notes_on_the_results": {"notes": ["Spin–orbit coupling takes much of HSE06's gap, so this spectrum, which lacks it, may be far from the real one.", "Every transition is moved up by 0.10 eV, which makes the least direct gap 1.00 eV, as in HSE06. That is also its band gap.", "The transition across r²SCAN+rVV10's least direct gap, at Γ, is forbidden or nearly so: its Kane energy 2|p|²/m is under 0.01 eV. The first transition at that point whose mean Kane energy is 1 eV or more lies 0.04 eV higher.", "Some polarisation reaches 1 per μm at 1.09 eV, and at 1.18 eV all of them do, a spread of 0.09 eV. By axis, it is first reached at 1.18 eV across c and 1.09 eV along c.", "Up to 8 eV, the mean ε₂, smoothed by 0.1 eV, has peaks of 12 at 2.6 eV, 11 at 3.3 eV and 3.1 at 7.4 eV.", "Light of 589 nm lies above the direct gap, so the index there is the real part of a complex one, which we haven't tested and which can change fast with the wavelength. The mean index doesn't rise from 656 nm to 486, where it is 3.56 and 3.44, so it has no Abbe number.", "Sunlight (AM1.5G) offers 48.2 mA/cm² above the band gap of 1.00 eV, of which a film 500 nm thick on a mirror, with no reflection at its front, absorbs 42.7. With only the radiative loss of a perfect absorber with that gap, a film's efficiency would be 27.9%.", "Spin–orbit coupling, which is left out, narrows the least direct gap by 0.46 eV, and may move the onsets by as much. A solar cell's efficiency could be far from this one.", "Spin–orbit coupling may invert these bands, which would make this spectrum's edge false."]}, "run_times": {"this_property": ["HSE06 single point with band energies (7 atoms, 75 k-points, bands at 4 k-points): 21 s on 16 vCPUs (AMD EPYC).", "r²SCAN+rVV10 single point with independent-particle optics (7 atoms, 100 k-points, 50-point k-mesh for the optics, 110 bands, k·p interpolation between the k-points): 40 s on 4 vCPUs (AMD EPYC).", "r²SCAN+rVV10 single point with independent-particle optics (7 atoms, 100 k-points, 1 k-point for the optics, 34 empty bands): 23 s on 4 vCPUs (AMD EPYC).", "Together these used 9.8 vCPU-minutes."]}}